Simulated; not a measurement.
{"formula": "Na2InNpCl6", "space_group": "R3", "property": "band gap", "method": {"name": "HSE06, without phonons or spin–orbit coupling", "program": "dft", "known_error": "We have no test on such magnets, and in our tests on four magnetic dioxides of actinides HSE06 missed the measured gap by 0.3 eV on average."}, "notes": ["Spin–orbit coupling, which is left out, splits a partly filled f shell, and may change this gap markedly.", "Coordinates of k are in the reciprocal axes of the conventional cell.", "The remaining notes are on the crystal's structure and ground state.", "A partly filled 5f shell has several states in r²SCAN, and a calculation can end in one that is up to 0.1 eV per atom above the lowest, with another gap and another ranking of the magnetic orders.", "The ground state's moments on neptunium are the spins alone, without the orbital moments that spin–orbit coupling brings. The real moments on neptunium, and their order, may be quite different, or they may vanish.", "r²SCAN puts the filled 5f levels of neptunium too high and the empty ones too low, so the real gap may be much wider than r²SCAN's, as it was by 1.5 to 2 eV in our tests of three dioxides.", "r²SCAN+rVV10 can choose the wrong magnetic order, or give one to a crystal that really has none."], "caution": "The crystal's structure or ground state is in some doubt; see the notes after the results.", "values": {"band_gap_eV": 3.76, "gap_type": "direct", "valence_top_at": "zone-boundary point k = (0, 0, 1.5)", "conduction_bottom_at": "zone-boundary point k = (0, 0, 1.5)", "least_direct_gap_eV": 3.76, "band_gap_with_spin_orbit_eV": null}, "structure": {"cell": {"a": 7.145, "c": 19.14}, "sites": [["Na", "3a", 0, 0, 0], ["Na", "3a", 0, 0, 0.4862], ["In", "3a", 0, 0, 0.209], ["Np", "3a", 0, 0, 0.6853], ["Cl", "9b", 0.0146, 0.3466, 0.7529], ["Cl", "9b", 0.0189, 0.5977, 0.2549]], "relaxed_in": "r²SCAN+rVV10", "starting_structure": "a calculated one from the Alexandria database"}, "ground_state": {"method": "r²SCAN+rVV10", "program": "dft", "energy_above_hull_meV_per_atom": 69, "band_gap_eV": 1.92, "band_gap_with_spin_orbit_eV": 1.86, "magnetic_order": "ferromagnetic", "kind_of_order_is_decided_in_this_method": false}, "notes_on_the_results": {"notes": ["Both edges belong to the majority spin.", "HSE06 with spin–orbit coupling isn't set up here for magnets. The change that the coupling makes in r²SCAN+rVV10 would leave a gap of 3.71 eV, but what it does to this partly filled shell there needn't hold in HSE06.", "The remaining notes are on the crystal's structure and ground state.", "The magnetic order is undecided, since the lowest states are too close to rank with confidence. The spins lie 7.1 Å or more apart and hardly couple, so they would be paramagnetic at all but the lowest temperatures."]}, "run_times": {"this_property": ["HSE06 single point with band energies, 2 runs (10 atoms, 3×3×3 k-mesh, bands at 3 k-points, spin-polarised): 2.0 to 10 min each on 16 vCPUs.", "PBEsol+U single point, 3 runs (10 atoms, 2×2×2 k-mesh, spin-polarised): 10 to 58 s each on 4 vCPUs (Intel Xeon), summing to 95 s.", "PBEsol+U search for the lowest filling of the orbitals (10 atoms, 2×2×2 k-mesh, spin-polarised, light settings): 2.0 min on 4 vCPUs (Intel Xeon).", "Together these used 3.6 vCPU-hours."]}}